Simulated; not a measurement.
{"formula": "Mn2TiS6", "space_group": "C2/m", "property": "one free layer's structure and bands, and the energy to peel it off the crystal", "method": {"name": "r²SCAN+rVV10, with HSE06 for the gap that is marked so", "program": "dft", "known_error": "Layers with moments or a Hubbard U are all but untested against measurement, and in our tests of r²SCAN+rVV10 on others its exfoliation energies lay within the wide scatter of measurements for three crystals and 35% under the one measurement for a fourth, the gaps of 11 monolayers were on average a fifth narrower than tunnelling spectra give on a substrate (which itself narrows them), and the ionisation energies of three dichalcogenides were within 0.15 eV of the usual values on a substrate, so that with the narrow gaps their affinities came out 0.4 to 0.6 eV too large, while wide-gap BN's ionisation energy was 1.5 eV too small. Those tests were all without HSE06."}, "notes": ["The gap is called direct or indirect in the zone of the layer's magnetic cell.", "X lies along the layer's a, and Y along its b.", "The layer's values leave out spin–orbit coupling.", "The free layer keeps the order of spins that it has within the crystal, and no other was tried.", "The shortest contact between the crystal's layers is S–S.", "The layer was relaxed with about 14 Å of vacuum between its images, keeping its symmetry, and wasn't tested for distortions or unstable vibrations. Its cell is converged to about 0.3% by its stress, with any steps made between relaxations in fixed cells.", "The space group and the ground state are the bulk crystal's, as are the sizes of the errors in the later notes, though their warnings about the method hold for the layer too.", "The remaining notes are on the crystal's structure and ground state.", "r²SCAN+rVV10 can choose the wrong magnetic order, or give one to a crystal that really has none."], "caution": "Some of these results are doubtful; see the notes after them.", "values": {"exfoliation_energy_meV_per_Å2": 18.9, "exfoliation_energy_meV_per_atom": 61, "exfoliation_energy_from_a_better_stacking_meV_per_Å2": 20.3, "layer_band_gap_eV": 0.43, "layer_gap_is_direct": null, "layer_least_direct_gap_eV": 0.43, "layer_least_direct_gap_at": "Γ", "layer_band_gap_hse06_eV": 1.01, "layer_ionisation_energy_eV": 5.96, "layer_electron_affinity_eV": 5.54, "layer_magnetic_order": "antiferromagnetic", "layer_thickness_between_outermost_nuclei_Å": 2.81, "layer_strain_when_freed_percent": 0.0, "layer_spacing_in_the_crystal_Å": 5.84, "shortest_contact_between_layers_Å": 3.59}, "structure": {"free_layer": {"layer_group_in_its_standard_setting": "c2/m11", "cell": {"a": 3.37, "b": 17.331, "gamma": 90.0}, "columns": ["element", "x", "y", "height_Å", "moment_within_its_sphere_μB"], "atoms": [["Mn", 0.0, 0.8344, -0.01, 2.94], ["Mn", 0.5, 0.3344, -0.01, -2.94], ["Mn", 0.0, 0.1656, 0.01, -2.94], ["Mn", 0.5, 0.6656, 0.01, 2.94], ["Ti", 0.0, 0.5, 0.0, 0.0], ["Ti", 0.5, 0.0, 0.0, 0.0], ["S", 0.0, 0.0579, -1.406, 0.01], ["S", 0.5, 0.5579, -1.406, -0.01], ["S", 0.0, 0.3853, -1.38, 0.04], ["S", 0.5, 0.8853, -1.38, -0.04], ["S", 0.0, 0.7219, -1.283, -0.13], ["S", 0.5, 0.2219, -1.283, 0.13], ["S", 0.0, 0.2781, 1.283, 0.13], ["S", 0.5, 0.7781, 1.283, -0.13], ["S", 0.0, 0.6147, 1.38, -0.04], ["S", 0.5, 0.1147, 1.38, 0.04], ["S", 0.0, 0.9421, 1.406, -0.01], ["S", 0.5, 0.4421, 1.406, 0.01]], "relaxed_in": "r²SCAN+rVV10"}, "bulk_crystal": {"cell": {"a": 14.979, "b": 3.37, "c": 7.064, "beta": 106.98}, "sites": [["Mn", "4i", 0.3343, 0, 0.6692], ["Ti", "2a", 0, 0, 0], ["S", "4i", 0.1688, 0, 0.1022], ["S", "4i", 0.1716, 0, 0.5635], ["S", "4i", 0.4976, 0, 0.7541]], "relaxed_in": "r²SCAN+rVV10", "starting_structure": "a calculated one from the Alexandria database"}}, "ground_state": {"method": "r²SCAN+rVV10", "program": "dft", "energy_above_hull_meV_per_atom": 14, "magnetic_order": "antiferromagnetic"}, "notes_on_the_results": {"notes": ["By an estimate from runs of rigid layers, the crystal would gain 1.4 meV/Å² by sliding its layers to another stacking.", "The layer's gap comes out indirect, with its valence top at Γ and its conduction bottom at Y, but by under 0.1 eV, too little for the method to settle.", "In HSE06, by the DFT code, at the same positions and without spin–orbit coupling, the layer's gap is 1.01 eV. The crystal's gap in HSE06 is 0.82 eV.", "The cell given is the layer's magnetic one, with 2 times the area of its chemical cell.", "The remaining notes are on the crystal's structure and ground state.", "Calculated moments can open a gap as narrow as this crystal's in one that is really a metal, as r²SCAN's do in TaSe₂, though a real gap may also be wider."]}, "run_times": {"this_property": ["r²SCAN+rVV10 single point, 11 runs (18 atoms, spin-polarised): from 13 s to 21 s (both of those: 126 k-points) on 16 vCPUs (AMD EPYC), summing to 3.1 min.", "r²SCAN+rVV10 relaxation in a fixed cell, 3 runs (18 atoms, 18 k-points, spin-polarised, cell with vacuum, 4 steps): 22 to 25 s each on 16 vCPUs (AMD EPYC), summing to 70 s.", "r²SCAN+rVV10 single point with band energies, 2 runs (18 atoms, 18 k-points, spin-polarised, cell with vacuum): 38 s (bands at 51 k-points) and 60 s (bands at 87 k-points) on 16 vCPUs (AMD EPYC).", "HSE06 single point with band energies (18 atoms, 6 k-points, bands at 2 k-points, spin-polarised): 39 s on 32 vCPUs (AMD EPYC).", "HSE06 single point with band energies, 3 runs (18 atoms, 18 k-points, spin-polarised): from 39 s to 45 s (both of those: bands at 4 k-points) on 16 vCPUs (AMD EPYC), summing to 2.1 min.", "PBEsol+U single point, 6 runs (18 atoms, 10 k-points, spin-polarised): 10 to 15 s each on 4 vCPUs (AMD EPYC), summing to 69 s.", "PBEsol+U search for the lowest filling of the orbitals (18 atoms, 10 k-points, spin-polarised, light settings): 7 s on 4 vCPUs (AMD EPYC).", "Together these used 2.6 vCPU-hours."]}}